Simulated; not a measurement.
{"formula": "Dy2Au2In", "space_group": "P4/mbm", "property": "Bader charges", "method": {"name": "r²SCAN, with Bader's analysis of the density", "program": "our DFT code", "known_error": "In our tests on ten compounds of lanthanides with 4f in the core, our DFT code's charge on the lanthanide was 0.03 to 0.08 e higher than VASP's, and no other element's differed by more."}, "notes": ["A Bader charge is not an oxidation state: in a salt it's usually smaller, and in an alloy it also counts how the atoms share the space.", "Our own script averages the atoms' charges, and gives any maximum of the density on a bond between two like atoms of a non-metal or metalloid to those atoms.", "Electrons between the atoms, as in an electride, count as an atom's unless the density has a maximum there.", "The values leave out spin–orbit coupling.", "The remaining notes are on the crystal's structure and ground state.", "Dy is calculated as trivalent, with its 4f electrons held in the core, so their moment and levels are left out. Its PAW file is pslibrary's, regenerated with an added f projector that was set by agreement with VASP.", "The ground state's values with spin–orbit coupling are our DFT code's without it, plus the changes that VASP finds in r²SCAN, since our DFT code can't add it with our PAW files that hold 4f electrons in the core."], "values": {"mean_charges_e": {"Dy": 1.65, "Au": -1.49, "In": -0.32}, "mean_basin_volumes_Å3": {"Dy": 16.7, "Au": 27.3, "In": 27.6}}, "structure": {"cell": {"a": 7.908, "c": 3.7}, "sites": [["Dy", "4g", 0.1694, 0.6694, 0], ["Au", "4h", 0.3714, 0.8714, 0.5], ["In", "2b", 0, 0, 0.5]], "relaxed_in": "r²SCAN", "starting_structure": "a measured one from the Crystallography Open Database"}, "ground_state": {"method": "r²SCAN", "program": "our DFT code", "energy_above_hull_meV_per_atom": 0, "magnetic_order_without_4f_moments": "none"}, "run_times": {"this_property": ["Our DFT code, r²SCAN single point with Bader charges (10 atoms, 400 k-points): 37 s on 4 vCPUs (AMD EPYC)."]}}